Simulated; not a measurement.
{"formula": "C8H7N3O4", "space_group": "P-1", "property": "band gap under pressure", "method": {"name": "r²SCAN+rVV10, from cells of slightly less and more volume with the shape and atoms relaxed, at 0 K", "program": "dft", "known_error": "In our tests of r²SCAN on nine mostly stiff crystals without moments, the gap's dE/d ln V was on average 1.0 eV from the measured one and its dE/dP 7 meV per GPa, though a soft crystal's error per GPa can be many times that."}, "notes": ["Its molecules, chains or layers are only weakly bound to one another, so the modulus, and any slope per GPa, is rough.", "The remaining notes are on the crystal's structure and ground state.", "In a crystal of molecules, the gap in r²SCAN+rVV10 was typically 35 to 45% narrower than by G₀W₀ in our tests."], "caution": "Some of these results are doubtful; see the notes after them.", "structure": {"cell": {"a": 5.258, "b": 8.013, "c": 9.974, "alpha": 90.3, "beta": 81.85, "gamma": 77.85}, "sites": [["C", "2i", 0.0085, 0.1552, 0.3231], ["C", "2i", 0.0503, 0.6542, 0.3059], ["C", "2i", 0.173, 0.7076, 0.1775], ["C", "2i", 0.2272, 0.237, 0.1187], ["C", "2i", 0.2749, 0.5265, 0.3222], ["C", "2i", 0.4175, 0.5738, 0.1946], ["C", "2i", 0.4348, 0.0213, 0.25], ["C", "2i", 0.4518, 0.123, 0.1372], ["H", "2i", 0.1557, 0.6583, 0.8066], ["H", "2i", 0.2059, 0.8954, 0.5024], ["H", "2i", 0.2121, 0.3554, 0.5381], ["H", "2i", 0.2123, 0.3203, 0.0335], ["H", "2i", 0.3682, 0.7283, 0.5962], ["H", "2i", 0.3698, 0.8888, 0.9345], ["H", "2i", 0.3984, 0.0774, 0.7329], ["O", "2i", 0.1018, 0.8143, 0.0957], ["O", "2i", 0.1817, 0.2912, 0.6252], ["O", "2i", 0.3347, 0.4135, 0.4064], ["O", "2i", 0.3592, 0.4787, 0.8668], ["N", "2i", 0.0087, 0.2504, 0.2101], ["N", "2i", 0.2038, 0.8192, 0.5848], ["N", "2i", 0.2215, 0.0361, 0.3414]], "relaxed_in": "r²SCAN+rVV10", "starting_structure": "a measured one from the Crystallography Open Database"}, "values": {"gap_slope_with_pressure_meV_per_GPa": -20.6, "gap_slope_with_log_volume_eV": 0.31, "least_direct_gap_slope_with_log_volume_eV": -0.11, "hydrostatic_bulk_modulus_GPa": 15.2}, "ground_state": {"method": "r²SCAN+rVV10", "program": "dft", "energy_above_hull_meV_per_atom": 257, "band_gap_eV": 2.18, "magnetic_order": "none"}, "notes_on_the_results": {"notes": ["With 2% less and more volume (steps of 0.02 in ln V), and the shape and atoms relaxed, the pressure changes by +0.33 and −0.28 GPa, which is a bulk modulus of 15.2 GPa. Each 1% of volume changes a by 0.34%, b by 0.61% and c by 0.08%, and the angles too.", "The r²SCAN+rVV10 gap changes by −7 meV when squeezed and by +5 meV when stretched, so dE/d ln V is 0.31 eV and dE/dP is −20.6 meV per GPa.", "The least direct gap changes by +2 meV when squeezed and by −3 meV when stretched, so its dE/d ln V is −0.11 eV and its dE/dP is 7.5 meV per GPa.", "A slope of under 1 eV in the volume is within the method's error, so even its sign is unsure.", "The remaining notes are on the crystal's structure and ground state.", "Its volume ends 6% smaller than in the measured structure from which it began. The calculation leaves out thermal and zero-point expansion."]}, "run_times": {"this_property": ["r²SCAN+rVV10 relaxation in a fixed cell, 11 runs (44 atoms, 105 k-points): from 31 s (1 step) to 3.5 min (10 steps) on 16 vCPUs (Intel Xeon), summing to 16 min.", "r²SCAN+rVV10 single point with band energies, 3 runs (44 atoms, 24 k-points, bands at 64 k-points): 17 to 32 s each on 16 vCPUs (Intel Xeon), summing to 67 s.", "Together these used 4.7 vCPU-hours."]}}